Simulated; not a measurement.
{"formula": "V6Cr5Ir", "space_group": "Immm", "property": "orbital make-up of the electronic states", "method": {"name": "r²SCAN, with Löwdin's projections of the states", "program": "our DFT code", "known_error": "In our tests on 61 crystals, our DFT code and VASP agreed within 0.05 eV on a centre and 1 point on a share nine times in ten, but another choice of orbitals often changes a share by 10 to 60% of itself, and typically moves a centre by 0.1 eV, or by 0.3 for an early metal's d and 0.7 for a metal's p."}, "notes": ["Our DFT code projects the states on free atoms' orbitals, made orthogonal by Löwdin's method, and our own script averages over energy, so counts and shares are approximate.", "A shell's centre is the mean energy of the middle 80% of its filled states, over all its element's atoms, and its marks are the means around their 10% and 90% points. Its count includes its share of the bonds, so a formally empty shell has one too.", "Energies are from the Fermi level, and states are counted down to −12 eV, or −17 for V 3d and Cr 3d. A shell may have gaps between its marks, so its centre is a mean and needn't be a level. Weight in a distant band can pull a mark far out, and the centre too.", "Densities of states are of both spins, and are converged to about 5%, except beside narrow peaks and in dips. Those at the Fermi level are averaged over about 0.1 eV, so beside a steep edge they take in its tail.", "The rest of the states lies in shells that aren't named, such as most elements' outer s, or in no orbital, as between the atoms. Most metals' empty p shells aren't projected on, so their neighbours' counts and shares take in part of that weight.", "These states are calculated without spin–orbit coupling, which would split Ir 5d.", "The remaining notes are on the crystal's structure and ground state.", "r²SCAN puts the magnetic metals Cr, Fe and Co too low in energy beside many of their compounds, so one that has been made can seem unstable, most of all where that element is among its competing phases.", "r²SCAN can give a metal moments that are too large, or that the real one lacks, and can choose the wrong order."], "structure": {"cell": {"a": 4.184, "b": 5.913, "c": 12.477}, "sites": [["V", "4g", 0, 0.2429, 0], ["V", "8l", 0, 0.2532, 0.3309], ["Cr", "2b", 0, 0.5, 0.5], ["Cr", "4i", 0, 0, 0.1667], ["Cr", "4j", 0.5, 0, 0.3339], ["Ir", "2c", 0.5, 0.5, 0]], "relaxed_in": "r²SCAN", "starting_structure": "a calculated one from the Alexandria database"}, "values": {"filled_shells": {"V 3d": {"electrons_per_atom": 3.9, "centre_eV": -1.74, "lower_mark_eV": -3.8, "upper_mark_eV": -0.4}, "Cr 3d": {"electrons_per_atom": 5.2, "centre_eV": -1.68, "lower_mark_eV": -3.3, "upper_mark_eV": -0.5}, "Ir 5d": {"electrons_per_atom": 7.9, "centre_eV": -4.04, "lower_mark_eV": -4.8, "upper_mark_eV": -1.9}}, "states_at_the_fermi_level_per_eV_per_atom": 0.59, "mean_states_per_eV_per_atom_in_ranges_from_the_fermi_level": {"−1.5 to 0 eV": 1.45, "−0.3 to 0 eV": 0.76, "0 to 0.3 eV": 0.43, "0 to 1.5 eV": 0.57}, "shares_at_the_fermi_level_percent": {"V 3d": 54, "Cr 3d": 27, "Ir 5d": 2, "the rest": 17}, "states_at_the_fermi_level_per_eV_per_atom_of_its_element": {"V 3d": 0.63, "Cr 3d": 0.38, "Ir 5d": 0.12}}, "ground_state": {"method": "r²SCAN", "program": "our DFT code", "energy_above_hull_meV_per_atom": 34, "magnetic_order": "ferrimagnetic"}, "notes_on_the_results": {"notes": ["Within 1.5 eV of the Fermi level the density of states, per eV and atom and averaged over about 0.1 eV, is highest (1.94) at −1.00 eV. It stays above half of that from −2.38 to −0.28 eV, which reaches beyond those 1.5 eV. Within 1.5 eV of the Fermi level it is lowest (0.33) at +0.30 eV."]}, "run_times": {"this_property": ["Our DFT code, r²SCAN single point with density of states (12 atoms, 9×9×9 k-mesh, 17×17×17 k-mesh for the density of states, spin-polarised): 2.3 min on 16 vCPUs (AMD EPYC)."]}}